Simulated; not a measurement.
{"formula": "C18H26Mo4N6O14", "space_group": "P-1", "property": "electric field gradients and quadrupole couplings", "method": {"name": "r²SCAN+rVV10", "program": "dft", "known_error": "In our tests on 74 crystals, 83 quadrupole couplings of various elements lay typically 10% from the measured ones, and within 25% four times in five, though small ones can be far off."}, "notes": ["The gradients are for atoms at rest. Vzz is the tensor's principal value of largest size. A coupling is the size of eQVzz/h, for the isotope's tabulated quadrupole moment Q (Stone, IAEA, INDC(NDS)-0833, 2021). A site's number counts its element's sites in the structure's order.", "Our tests had no ²H, and no ¹⁴N in a molecule. Where water or a CH₃, NH₃ or NH₄ group turns, a measured coupling is an average, and can be far smaller.", "The remaining notes are on the crystal's structure and ground state.", "The gap in r²SCAN+rVV10 is typically 20 to 30% too narrow, by our tests."], "caution": "Some of these results are doubtful; see the notes after them.", "structure": {"cell": {"a": 7.285, "b": 7.391, "c": 11.602, "alpha": 85.22, "beta": 87.48, "gamma": 90.04}, "sites": [["N", "2i", 0.1645, 0.1865, 0.2947], ["N", "2i", 0.1854, 0.2835, 0.113], ["N", "2i", 0.283, 0.3996, 0.172], ["H", "2i", 0.0114, 0.1396, 0.6858], ["H", "2i", 0.0309, 0.0459, 0.1646], ["H", "2i", 0.0775, 0.6068, 0.5947], ["H", "2i", 0.1314, 0.6249, 0.4444], ["H", "2i", 0.1895, 0.2724, 0.5179], ["H", "2i", 0.2021, 0.8542, 0.7188], ["H", "2i", 0.3299, 0.0363, 0.6501], ["H", "2i", 0.3371, 0.4009, 0.3499], ["H", "2i", 0.3278, 0.881, 0.3522], ["H", "2i", 0.3182, 0.4347, 0.6804], ["H", "2i", 0.3841, 0.7468, 0.5515], ["H", "2i", 0.407, 0.0501, 0.4371], ["H", "2i", 0.51, 0.6791, 0.2979], ["Mo", "2i", 0.1293, 0.3588, 0.9194], ["Mo", "2i", 0.374, 0.6749, 0.0486], ["C", "2i", 0.0439, 0.0542, 0.6148], ["C", "2i", 0.0728, 0.1845, 0.5039], ["C", "2i", 0.1002, 0.7034, 0.5188], ["C", "2i", 0.1162, 0.1558, 0.187], ["C", "2i", 0.122, 0.0684, 0.4027], ["C", "2i", 0.2174, 0.9425, 0.6385], ["C", "2i", 0.2615, 0.8292, 0.5364], ["C", "2i", 0.2702, 0.3391, 0.2816], ["C", "2i", 0.2939, 0.9563, 0.4271], ["O", "2i", 0.1033, 0.4677, 0.7848], ["O", "2i", 0.1182, 0.6239, 0.0134], ["O", "2i", 0.1449, 0.1361, 0.8965], ["O", "2i", 0.3532, 0.7862, 0.1714], ["O", "2i", 0.384, 0.4372, 0.9354], ["O", "2i", 0.4227, 0.8363, 0.9403], ["O", "2i", 0.4299, 0.3944, 0.6419]], "relaxed_in": "r²SCAN+rVV10", "starting_structure": "a measured one from the Crystallography Open Database"}, "values": {"sites": {"N1": {"Vzz_1e21_V_per_m2": -4.28, "asymmetry": 0.18, "Vzz_axis": "at 90° to its shortest bond (to C)", "isotope": "14N", "quadrupole_coupling_size_MHz": 2.11, "highest_NQR_line_MHz": 1.68}, "N2": {"Vzz_1e21_V_per_m2": 6.58, "asymmetry": 0.9, "Vzz_axis": "at 51° to its shortest bond (to C)", "isotope": "14N", "quadrupole_coupling_size_MHz": 3.25, "highest_NQR_line_MHz": 3.17}, "N3": {"Vzz_1e21_V_per_m2": -6.82, "asymmetry": 0.95, "Vzz_axis": "at 38° to its shortest bond (to C)", "isotope": "14N", "quadrupole_coupling_size_MHz": 3.37, "highest_NQR_line_MHz": 3.32}, "H1": {"Vzz_1e21_V_per_m2": 2.63, "asymmetry": 0.02, "isotope": "2H", "quadrupole_coupling_size_MHz": 0.182, "highest_NQR_line_MHz": 0.137}, "H2": {"Vzz_1e21_V_per_m2": 2.7, "asymmetry": 0.1, "isotope": "2H", "quadrupole_coupling_size_MHz": 0.187, "highest_NQR_line_MHz": 0.144}, "H3": {"Vzz_1e21_V_per_m2": 2.69, "asymmetry": 0.02, "isotope": "2H", "quadrupole_coupling_size_MHz": 0.186, "highest_NQR_line_MHz": 0.14}, "H4": {"Vzz_1e21_V_per_m2": 2.74, "asymmetry": 0.01, "isotope": "2H", "quadrupole_coupling_size_MHz": 0.189, "highest_NQR_line_MHz": 0.142}, "H5": {"Vzz_1e21_V_per_m2": 2.59, "asymmetry": 0.02, "isotope": "2H", "quadrupole_coupling_size_MHz": 0.179, "highest_NQR_line_MHz": 0.135}, "H6": {"Vzz_1e21_V_per_m2": 2.73, "asymmetry": 0.04, "isotope": "2H", "quadrupole_coupling_size_MHz": 0.188, "highest_NQR_line_MHz": 0.143}, "H7": {"Vzz_1e21_V_per_m2": 2.73, "asymmetry": 0.02, "isotope": "2H", "quadrupole_coupling_size_MHz": 0.188, "highest_NQR_line_MHz": 0.143}, "H8": {"Vzz_1e21_V_per_m2": 2.72, "asymmetry": 0.08, "isotope": "2H", "quadrupole_coupling_size_MHz": 0.188, "highest_NQR_line_MHz": 0.145}, "H9": {"Vzz_1e21_V_per_m2": 2.71, "asymmetry": 0.02, "isotope": "2H", "quadrupole_coupling_size_MHz": 0.187, "highest_NQR_line_MHz": 0.141}, "H10": {"Vzz_1e21_V_per_m2": 4.03, "asymmetry": 0.13, "isotope": "2H", "quadrupole_coupling_size_MHz": 0.278, "highest_NQR_line_MHz": 0.218}, "H11": {"Vzz_1e21_V_per_m2": 2.7, "asymmetry": 0.01, "isotope": "2H", "quadrupole_coupling_size_MHz": 0.187, "highest_NQR_line_MHz": 0.141}, "H12": {"Vzz_1e21_V_per_m2": 2.74, "asymmetry": 0.04, "isotope": "2H", "quadrupole_coupling_size_MHz": 0.19, "highest_NQR_line_MHz": 0.144}, "H13": {"Vzz_1e21_V_per_m2": 4.07, "asymmetry": 0.12, "isotope": "2H", "quadrupole_coupling_size_MHz": 0.281, "highest_NQR_line_MHz": 0.22}, "Mo1": {"Vzz_1e21_V_per_m2": -7.63, "asymmetry": 0.57, "isotope": "95Mo", "quadrupole_coupling_size_MHz": 4.06, "highest_NQR_line_MHz": 1.15}, "Mo2": {"Vzz_1e21_V_per_m2": -6.59, "asymmetry": 0.7, "isotope": "95Mo", "quadrupole_coupling_size_MHz": 3.5, "highest_NQR_line_MHz": 0.974}, "C1": {"Vzz_1e21_V_per_m2": -0.65, "asymmetry": 0.97}, "C2": {"Vzz_1e21_V_per_m2": -0.78, "asymmetry": 0.78}, "C3": {"Vzz_1e21_V_per_m2": -0.59, "asymmetry": 0.77}, "C4": {"Vzz_1e21_V_per_m2": -2.71, "asymmetry": 0.27}, "C5": {"Vzz_1e21_V_per_m2": 4.15, "asymmetry": 0.01}, "C6": {"Vzz_1e21_V_per_m2": -0.68, "asymmetry": 0.92}, "C7": {"Vzz_1e21_V_per_m2": -0.52, "asymmetry": 0.5}, "C8": {"Vzz_1e21_V_per_m2": -2.52, "asymmetry": 0.13}, "C9": {"Vzz_1e21_V_per_m2": 0.9, "asymmetry": 0.59}, "O1": {"Vzz_1e21_V_per_m2": 5.12, "asymmetry": 0.21, "isotope": "17O", "quadrupole_coupling_size_MHz": 3.17, "highest_NQR_line_MHz": 0.942}, "O2": {"Vzz_1e21_V_per_m2": 6.45, "asymmetry": 0.77, "isotope": "17O", "quadrupole_coupling_size_MHz": 3.99, "highest_NQR_line_MHz": 1.1}, "O3": {"Vzz_1e21_V_per_m2": 5.05, "asymmetry": 0.04, "isotope": "17O", "quadrupole_coupling_size_MHz": 3.13, "highest_NQR_line_MHz": 0.938}, "O4": {"Vzz_1e21_V_per_m2": 5.87, "asymmetry": 0.3, "isotope": "17O", "quadrupole_coupling_size_MHz": 3.64, "highest_NQR_line_MHz": 1.07}, "O5": {"Vzz_1e21_V_per_m2": 6.2, "asymmetry": 0.92, "isotope": "17O", "quadrupole_coupling_size_MHz": 3.84, "highest_NQR_line_MHz": 1.03}, "O6": {"Vzz_1e21_V_per_m2": 5.39, "asymmetry": 0.13, "isotope": "17O", "quadrupole_coupling_size_MHz": 3.34, "highest_NQR_line_MHz": 0.998}, "O7": {"Vzz_1e21_V_per_m2": -15.2, "asymmetry": 0.79, "isotope": "17O", "quadrupole_coupling_size_MHz": 9.43, "highest_NQR_line_MHz": 2.58}}}, "ground_state": {"method": "r²SCAN+rVV10", "program": "dft", "energy_above_hull_meV_per_atom": 167, "magnetic_order": "none"}, "notes_on_the_results": {"notes": ["By Löwdin's projections, N1's p orbital along the axis of Vzz holds 1.43 electrons, and the two across it 1.20 each on average; N2's p orbital along the axis of Vzz holds 1.03 electrons, and the two across it 1.39 each on average; N3's p orbital along the axis of Vzz holds 1.50 electrons, and the two across it 1.15 each on average. These counts move charge from anions to cations, so they compare only between sites with like neighbours, and to about 0.03 electron. In our tests such counts followed large changes of a gradient, but not always those of about 10%.", "Where the asymmetry is near 1, Vzz's sign and axis say little."]}, "run_times": {"this_property": ["r²SCAN+rVV10 single point with electric field gradients (68 atoms, 64 k-points): 63 s on 16 vCPUs (AMD EPYC).", "r²SCAN+rVV10 single point (68 atoms, 64 k-points): 74 s on 16 vCPUs (AMD EPYC).", "Together these used 37 vCPU-minutes."]}}